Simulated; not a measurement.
{"formula": "Ca5Ga2Sb6", "space_group": "Pbam", "property": "point defect", "of": {"defect": "Sb vacancy", "site": ["Sb", "4h", 0.0242, 0.4002, 0.5]}, "method": {"name": "r²SCAN+rVV10 supercell at one k-point, searched from several starting structures in PBEsol, corrected for its size, and set against HSE06's band edges", "program": "VASP 6.6.1, with our DFT code for the band edges and the permittivity, and pydefect 0.10.1 for the correction"}, "notes": ["The remaining notes are on the crystal's structure and ground state.", "The ground state's band edges weren't searched for again with spin–orbit coupling, so its gap with that may be too wide. The ground state's two gaps alone don't show whether spin–orbit coupling has inverted the bands."], "caution": "Some of these results are doubtful; see the notes after them.", "values": {"host_band_gap_eV": 0.37, "stable_charges": [1, -1], "further_charges_may_be_stable": true, "transition_levels": [{"charges": "+1/-1", "above_valence_band_eV": 0.09, "below_conduction_band_eV": 0.28}], "formation_energy_with_fermi_level_at_valence_band_top_eV": {"+1": 0.78, "0": 0.88, "-1": 0.96}, "formation_energy_with_fermi_level_in_mid_gap_eV": 0.77, "growth_for_these_energies": {"favours_the_defect": "most", "chemical_potentials_from_elements_at_0_K_eV": {"Sb": -0.36}, "in_equilibrium_with": ["solid Ca₁₁GaSb₉ from the Materials Project", "solid CaGaSb from Alexandria"]}, "opposite_growth": {"chemical_potentials_from_elements_at_0_K_eV": {"Sb": 0.0}, "in_equilibrium_with": ["elemental Sb"], "adds_to_formation_energy_eV": 0.36}}, "structure": {"cell": {"a": 12.056, "b": 13.959, "c": 4.439}, "sites": [["Ca", "2a", 0, 0, 0], ["Ca", "4g", 0.0914, 0.2475, 0], ["Ca", "4g", 0.1726, 0.516, 0], ["Ga", "4h", 0.1704, 0.7113, 0.5], ["Sb", "4g", 0.1624, 0.8219, 0], ["Sb", "4h", 0.0242, 0.4002, 0.5], ["Sb", "4h", 0.1553, 0.0922, 0.5]], "relaxed_in": "r²SCAN+rVV10", "starting_structure": "a calculated one from the Materials Project"}, "ground_state": {"method": "r²SCAN+rVV10", "program": "our DFT code", "energy_above_hull_meV_per_atom": 0, "magnetic_order": "none"}, "notes_on_the_results": {"notes": ["Charges from +3 to −1 were calculated, in a supercell of 78 atoms whose images lie 12.1 Å apart. There, at one mean-value k-point, away from Γ, VASP relaxed 13 defect structures with PBEsol, and then, with r²SCAN+rVV10, the best at each charge that the defect held. A relaxation stops, often at its first step in the second functional, once it is predicted to gain under 4 meV more in the first or 8 meV in the second, and that gain is counted. One that runs out of steps may have up to 50 meV left. The size correction (after Kumagai and Oba) uses a static permittivity of 17 to 21 by axis, from our DFT code's perturbation theory with r²SCAN. That functional gives this crystal a direct gap of only 0.14 eV, so the permittivity is a rough one, from a coarse k-mesh that avoids the points of high symmetry. Of three sites it is on the one that is lowest at a charge of +1, by 0.78 and 0.83 eV in PBEsol. Its other charges were started only there, and on another site its levels may differ.", "Aligned by the mean electrostatic potential, HSE06's valence-band top lies 0.13 eV below r²SCAN+rVV10's, and its conduction-band bottom 0.14 eV above r²SCAN+rVV10's, whose gap is 0.09 eV with the supercell's settings. These values leave out spin–orbit coupling, which narrows the ground state's gap by 0.04 eV. Unless it is said below, a deep level stays put while those edges move, so its depth changes by that edge's shift.", "The level (+1/−1) takes more than one electron at once, but there the charge 0 lies 0.01 eV higher, so near that a negative U isn't shown.", "At a charge of +1, its nearest Ga (at first 2.82 Å away) moves about 0.5 Å outwards, its nearest Sb (at first 2.85 Å away) moves about 0.45 Å inwards, and its 4 nearest Ca (at first 3.18 to 3.28 Å away) move about 0.1 Å outwards. At a charge of −1, its nearest Ga (at first 2.82 Å away) moves about 0.5 Å inwards, its nearest Sb (at first 2.85 Å away) moves about 0.3 Å inwards, and its 4 nearest Ca (at first 3.18 to 3.28 Å away) move by under 0.05 Å on average.", "The level (+1/−1) lies so near the valence-band top that the charge +1 may not be stable.", "The remaining notes are on the crystal's structure and ground state.", "In r²SCAN+rVV10, a gap as narrow as this crystal's is often half the real one, or less."], "on_the_method": {"known_error": "This sort of defect wasn't checked systematically, but donors' levels deeper than 0.1 eV were 0.4 eV from measured ones on average, and anion vacancies' 0.6 eV; formation energies were 0.5 eV off for Schottky and Frenkel pairs, nearly all in halides, and a like calculation of neutral oxygen vacancies was 0.8 eV off."}}, "run_times": {"this_property": ["Our DFT code, r²SCAN single point (26 atoms, 12 k-points): 32 s on 4 vCPUs (AMD EPYC).", "Our DFT code, r²SCAN single point (26 atoms, 81 k-points): 24 s on 16 vCPUs (AMD EPYC).", "Our DFT code, r²SCAN single point with band energies, 4 runs (26 atoms, 40 k-points): from 21 s (bands at 7 k-points) to 43 s (bands at 71 k-points) on 16 vCPUs (AMD EPYC), summing to 1.8 min.", "Our DFT code, HSE06 single point with band energies, 3 runs (26 atoms, 12 k-points): from 6.2 min (bands at 3 k-points) to 8.9 min (bands at 6 k-points) on 32 vCPUs (AMD EPYC), summing to 22 min.", "Our DFT code, r²SCAN single point with band energies (26 atoms, 32 k-points, bands at 4 k-points): 18 s on 16 vCPUs (AMD EPYC).", "Our DFT code, r²SCAN DFPT permittivity and Born charges with their ground state (26 atoms, 12 k-points): 11 min on 16 vCPUs (AMD EPYC).", "Our DFT code, r²SCAN DFPT Γ-point phonons with their ground state (26 atoms, 12 k-points): 43 min on 16 vCPUs (AMD EPYC).", "pydefect, finite-size charge corrections, 12 runs: 3 s each on 4 vCPUs (AMD EPYC), summing to 36 s.", "Its runs, timed or not, include those on the perfect crystal, and any on an element, but not those behind its hull of competing phases."]}}